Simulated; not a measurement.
{"formula": "VOCl", "space_group": "Pmmn", "property": "effective masses", "method": {"name": "r²SCAN+U+rVV10 without spin–orbit coupling or phonons, as the bare bands' conductivity masses, averaged over each edge's carriers at 300 K", "program": "The DFT code and BoltzTraP2 26.3.1"}, "notes": ["The layers lie in the ab plane.", "A carrier's mass is the harmonic mean over directions.", "The distance to the next band is the least at one k-point, among the states within 0.1 eV of the edge.", "The masses are averaged over magnetic domains.", "The moments are held in their order, which a real crystal may have lost at 300 K. Another order, even of nearly the same energy, can halve or double a heavy mass.", "Values are capped at 50 mₑ. A heavier mass is only rough, and the interpolation's noise can make it far too light.", "These masses can depend strongly on the U, and with the same U two codes differed by a quarter in one of our tests. Real carriers in such a crystal may hop as small polarons, which are left out.", "The remaining notes are on the crystal's structure and ground state.", "In our tests on oxides, the gap in r²SCAN with a U missed measured ones by 0.5 eV on average, and was about as often too wide as too narrow.", "r²SCAN+U+rVV10 can choose the wrong magnetic order, or give one to a crystal that really has none."], "caution": "Some of these results are doubtful; see the notes after them.", "structure": {"origin_choice": 2, "cell": {"a": 3.31, "b": 3.753, "c": 7.917}, "sites": [["V", "2a", 0.25, 0.25, 0.1166], ["O", "2b", 0.25, 0.75, 0.0457], ["Cl", "2b", 0.25, 0.75, 0.6687]], "relaxed_in": "r²SCAN+U+rVV10 (U = 1 eV on V)", "starting_structure": "a measured one from the Crystallography Open Database"}, "values": {"electron_mass_mₑ": 4.6, "electron_masses_by_direction_mₑ": {"along b": 2.4, "along a": 4.7, "along c": "over 50"}, "electron_mass_within_layers_mₑ": 3.1, "electron_density_of_states_mass_mₑ": 8.8, "effective_density_of_conduction_states_at_300_K_per_cm3": 6.6e+20, "distance_to_the_next_conduction_band_of_its_spin_eV": 0.02, "hole_mass_mₑ": 7.2, "hole_masses_by_direction_mₑ": {"along b": 4.8, "along a": 6.4, "along c": 18}, "hole_mass_within_layers_mₑ": 5.5, "hole_density_of_states_mass_mₑ": 13, "effective_density_of_valence_states_at_300_K_per_cm3": 1.2e+21, "distance_to_the_next_valence_band_of_its_spin_eV": 0.0}, "ground_state": {"method": "r²SCAN+U+rVV10", "program": "dft", "energy_above_hull_meV_per_atom": 0, "magnetic_order": "antiferromagnetic"}, "notes_on_the_results": {"notes": ["Electrons: 2.36 mₑ along b, 4.68 along a and 84 along c, with a harmonic mean of 4.62. Within the layers the mass runs from 2.36 mₑ along b to 4.68 along a, with a harmonic mean of 3.14. Their density-of-states mass, with all bands and valleys, is 8.83 mₑ. At the edge's own wavevector, the next band of its spin lies 0.13 eV higher. Among the states within 0.1 eV of the edge, that vertical distance falls to about 0.02 eV.", "The gap of these bands, 1.56 eV, is well under HSE06's, 3.03, but HSE06 can overstate the gaps of such compounds, so either may be the nearer.", "The magnetic cell is twice as large as the crystal's primitive cell. That folds the bands, so the next band can be the same one, brought from another wavevector.", "The remaining notes are on the crystal's structure and ground state.", "In its magnetic order, a distortion strains the crystal by up to 0.3%, which is averaged out in the structure that is given."], "on_the_method": {"known_error": "We have no test on magnets or on bands as narrow as its electrons' and holes', whose masses depend strongly on the functional and the U, and whose real carriers often hop as small polarons."}}, "run_times": {"this_property": ["r²SCAN+U+rVV10 single point with band energies, 6 runs (12 atoms, 192 k-points, spin-polarised): from 9 s (bands at 1 k-point) to 36 s (bands at 320 k-points) on 16 vCPUs (AMD EPYC), summing to 2.2 min.", "BoltzTraP2, band interpolation and Boltzmann transport (12 atoms, 12 bands, 525 irreducible k-points): 11 s on 4 vCPUs (AMD EPYC).", "Together these used 36 vCPU-minutes."]}}